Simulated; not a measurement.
{"formula": "Y2AgSe", "space_group": "Cmcm", "property": "plasma frequency and Fermi velocity", "method": {"name": "r²SCAN", "program": "The DFT code and BoltzTraP2 26.3.1", "known_error": "In our tests on 28 metals, its plasma frequencies missed the measured ones by 13% in the median and were mostly too high, most of all in the magnets Fe and FeSn, at 1.7 and 2.6 times the measured."}, "notes": ["BoltzTraP2 interpolated the bands from 1296 irreducible k-points. The sums over the Fermi surface are at 300 K, without spin–orbit coupling. The plasma frequency is Drude's, unscreened. All electrons are taken to have one mean free path λ, which isn't calculated. Correlations that make electrons heavier are left out."], "structure": {"cell": {"a": 4.06, "b": 23.256, "c": 4.156}, "sites": [["Y", "4c", 0, 0.07, 0.25], ["Y", "4c", 0, 0.3173, 0.25], ["Ag", "4c", 0, 0.4576, 0.25], ["Se", "4c", 0, 0.1936, 0.25]], "relaxed_in": "r²SCAN", "starting_structure": "a calculated one from the Alexandria database"}, "values": {"plasma_frequency_eV": 3.09, "rms_fermi_velocity_1e5_m_per_s": 4.21, "resistivity_times_mean_free_path_1e-16_ohm_m2": 23.2, "lowest_plasma_frequency_eV": 1.91, "highest_plasma_frequency_eV": 3.6, "resistivity_times_mean_free_path_along_best_axis_1e-16_ohm_m2": 17.5, "resistivity_times_mean_free_path_along_worst_axis_1e-16_ohm_m2": 50.3}, "ground_state": {"method": "r²SCAN", "program": "dft", "energy_above_hull_meV_per_atom": 0, "magnetic_order": "none"}, "notes_on_the_results": {"notes": ["The plasma frequency is 3.60 eV along a, 3.48 along c and 1.91 along b, with a root mean square of 3.09. On their own k-mesh, these sums have 0.51 states per eV and atom at the Fermi level.", "The resistivity times λ is 17.5 × 10⁻¹⁶ Ω m² along a, 19.2 along c and 50.3 along b, with a harmonic mean of 23.2."]}, "run_times": {"this_property": ["r²SCAN single point with band energies (8 atoms, 240 k-points, bands at 96 k-points): 23 s on 4 vCPUs (AMD EPYC).", "r²SCAN single point with band energies, 6 runs (8 atoms, 240 k-points): from 14 s (bands at 238 k-points) to 37 s (bands at 1,296 k-points) on 16 vCPUs (AMD EPYC), summing to 2.0 min.", "BoltzTraP2, band interpolation and Boltzmann transport, 4 runs (8 atoms): from 3 s (6 bands, 96 irreducible k-points) to 9 s (8 bands, 1,296 irreducible k-points) on 4 vCPUs (AMD EPYC), summing to 20 s.", "Together these used 35 vCPU-minutes."]}}